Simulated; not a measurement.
{"formula": "Zn2Si2SbAs3", "space_group": "C2", "property": "point defect", "of": {"defect": "C on As's site", "site": ["As", "2b", 0, 0.755, 0.5]}, "method": {"name": "r²SCAN supercell at one k-point, searched from several starting structures in PBEsol, corrected for its size, and set against HSE06's band edges", "program": "VASP 6.6.1, with our DFT code for the band edges and the permittivity, and pydefect 0.10.1 for the correction", "known_error": "Twenty-four acceptors' levels were 0.26 eV from measured ones on average, and mostly too deep; formation energies were 0.5 eV off for Schottky and Frenkel pairs, nearly all in halides, and a like calculation of neutral oxygen vacancies was 0.8 eV off."}, "notes": ["Charges from +1 to −1 were calculated, in a supercell of 48 atoms whose images lie 10.6 Å apart. There, at one mean-value k-point, away from Γ, VASP relaxed twelve defect structures with PBEsol, and then, with r²SCAN, the best at each charge that the defect held. A relaxation stops, often at its first step in the second functional, once it is predicted to gain under 4 meV more in the first or 8 meV in the second, and that gain is counted. One that runs out of steps may have up to 50 meV left. The size correction (after Kumagai and Oba) uses a static permittivity of 13.1 to 13.9 by axis. Of two sites it is on the one that is lowest at a charge of −1, by 0.30 eV in PBEsol. Its other charges were started only there, and on another site its levels may differ.", "Only the nearest neighbours are listed, so longer bonds may be left out."], "caution": "Some of these results are doubtful; see the notes after them.", "values": {"host_band_gap_eV": 1.38, "stable_charges": [0, -1], "transition_levels": [{"charges": "0/-1", "above_valence_band_eV": 0.02, "below_conduction_band_eV": 1.36, "kind": "shallow acceptor"}], "formation_energy_with_fermi_level_at_valence_band_top_eV": {"0": 2.35, "-1": 2.38}, "formation_energy_with_fermi_level_in_mid_gap_eV": 1.68, "growth_for_these_energies": {"favours_the_defect": "most", "chemical_potentials_from_elements_at_0_K_eV": {"C": -0.6, "As": -0.56}, "in_equilibrium_with": ["the phases into which the crystal would decompose, in its place", "elemental Si", "elemental Zn", "solid ZnSiAs₂ from the Materials Project", "solid SiC from the Materials Project"]}}, "structure": {"cell": {"a": 12.498, "b": 5.71, "c": 5.738, "beta": 116.67}, "sites": [["Zn", "4c", 0.1306, 0, 0.8673], ["Si", "4c", 0.1291, 0.5255, 0.3906], ["Sb", "2a", 0, 0.2702, 0], ["As", "2b", 0, 0.755, 0.5], ["As", "4c", 0.2499, 0.2658, 0.7359]], "relaxed_in": "r²SCAN", "starting_structure": "a calculated one, made by putting other elements into a structure from the Materials Project or the Crystallography Open Database and relaxing it with the learned potential PET-OMat"}, "ground_state": {"method": "r²SCAN", "program": "our DFT code", "energy_above_hull_meV_per_atom": 32, "magnetic_order": "none"}, "notes_on_the_results": {"notes": ["Aligned by the mean electrostatic potential, HSE06's valence-band top lies 0.21 eV below r²SCAN's, and its conduction-band bottom 0.15 eV above r²SCAN's, whose gap is 1.02 eV with the supercell's settings. These values leave out spin–orbit coupling, which narrows the ground state's gap by 0.09 eV. Unless it is said below, a deep level stays put while those edges move, so its depth changes by that edge's shift.", "The level (0/−1) is shallow: no deeper state of its hole was found by a search that began in PBEsol, and a hydrogen-like model with a calculated band mass of 0.3 free-electron masses binds it by roughly 0.022 eV.", "At a charge of −1, it has 2 Si at 1.86 Å and 2 Zn at 2.08 Å, where As had 2 Si at 2.37 Å and 2 Zn at 2.44 Å.", "These energies put the crystal 32 meV per atom above its competing phases of other formulas, so it is taken as level with them, which narrows the chemical potentials' range or fixes them.", "With the Fermi level at the valence-band top, the formation energy is 5.12 eV at a charge of +1. By these runs that charge is never stable, and in a larger cell the defect may not keep it.", "The remaining notes are on the crystal's structure and ground state.", "Without spin–orbit coupling, a narrow gap in r²SCAN of a compound of Sb, Te, Hg or Tl can be too wide as well as too narrow."]}, "run_times": {"this_property": ["Our DFT code, r²SCAN single point (8 atoms, 48 k-points): 6 s on 4 vCPUs (AMD EPYC 9R45).", "Our DFT code, HSE06 single point with band energies (8 atoms, 75 k-points, bands at 2 k-points): 1.7 min on 16 vCPUs (AMD EPYC).", "Our DFT code, r²SCAN single point with band energies (8 atoms, 5×5×5 k-mesh, bands at 4 k-points): 13 s on 4 vCPUs (Intel Xeon 6975P-C).", "Our DFT code, r²SCAN DFPT Γ-point phonons, permittivity and Born charges with their ground state (8 atoms, 128 k-points, 432-point k-mesh for the density and further k-points of its own for the field's response): 4.8 min on 16 vCPUs (AMD EPYC).", "pydefect, finite-size charge corrections, 12 runs: 2 to 4 s each on 4 vCPUs (AMD EPYC), summing to 35 s.", "Its runs, timed or not, include those on the perfect crystal, and any on an element, but not those behind its hull of competing phases."]}}